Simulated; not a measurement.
{"formula": "Ce6PuCoSn2", "space_group": "Fm-3m", "property": "Mössbauer parameters", "of": {"nucleus": "119Sn"}, "method": {"name": "r²SCAN", "program": "dft", "known_error": "In our tests its isomer shifts missed 27 measured ones by 0.12 mm/s on average, and its splittings were typically a quarter off, and too large for tin(II)."}, "notes": ["The parameters are for atoms at rest. Velocities are for the γ ray of 23.87 keV. The splitting has the sign of eQVzz, for the excited level's tabulated quadrupole moment Q of −132 mb (Stone, IAEA, INDC(NDS)-0833, 2021).", "The hyperfine field rests on the calculated magnetic order, leaves out its orbital and dipolar parts, and isn't given as a value. At Sb in Pd₂MnSb it was 15% too large (Phys. Rev. C 13, OSTI 7362589).", "The isomer shift is against CaSnO₃ or SnO₂, from the density at the nucleus by a straight line that is fitted to the measured shifts of 27 sites. How well it ranks similar crystals hasn't been tested.", "Spin–orbit coupling is left out, which can move the gradients at and beside Ce, Pu and Sn. In our tests it moved some heavy elements' by next to nothing, and Bi's in Bi₂Se₃ by over half.", "The gradients are those of the magnetic state, whose order, uneven filling of the orbitals or slight distortion can give a site a gradient or an asymmetry that the structure's symmetry forbids.", "The remaining notes are on the crystal's structure and ground state.", "r²SCAN leaves the 4f electron of trivalent Ce at the Fermi level, which can make an insulator a metal. A partly filled 4f shell has several states in r²SCAN, and a calculation can end in one that is up to 0.1 eV per atom above the lowest. r²SCAN puts the magnetic metals Cr, Fe and Co too low in energy beside many of their compounds, so one that has been made can seem unstable, most of all where that element is among its competing phases.", "DFT can miss strong correlation in the 5f bands of plutonium, so the real states at the Fermi level may be quite different."], "caution": "The crystal's structure or ground state is in some doubt; see the notes after the results.", "values": {"sites": {"Sn": {"isomer_shift_mm_per_s": 1.85, "quadrupole_splitting_mm_per_s": 0.0, "Vzz_1e21_V_per_m2": 0.012, "asymmetry": 0, "Vzz_axis": "along ⟨111⟩", "contact_hyperfine_field_T": null}}}, "structure": {"cell": {"a": 10.163}, "sites": [["Ce", "24e", 0.242, 0, 0], ["Pu", "4a", 0, 0, 0], ["Co", "4b", 0.5, 0.5, 0.5], ["Sn", "8c", 0.25, 0.25, 0.25]], "relaxed_in": "r²SCAN", "starting_structure": "a calculated one from the Alexandria database"}, "ground_state": {"method": "r²SCAN", "program": "dft", "energy_above_hull_meV_per_atom": 5, "magnetic_order": "antiferromagnetic"}, "notes_on_the_results": {"notes": ["At Sn the calculation gives a contact hyperfine field of zero.", "By Löwdin's projections, Sn's valence shell holds 1.39 s and 2.97 p electrons, of which the p orbital along the axis of Vzz holds 0.99 electrons, and the two across it 0.99 each on average. These counts move charge from anions to cations, so they compare only between sites with like neighbours, and to about 0.03 electron. In our tests an imbalance of under 0.2 electron followed the gradient poorly. In a few test crystals an s electron was worth about +3.6 mm/s of shift, and a p electron −0.4.", "The structure's symmetry would allow no gradient at Sn, but the magnetic order, or a distortion too slight to be shown, breaks that symmetry.", "The remaining notes are on the crystal's structure and ground state.", "DFT often gives a metal weak moments that the real one lacks, so this one's may not be real."]}, "run_times": {"this_property": ["r²SCAN single point with electric field gradients, 2 runs (20 atoms, spin-polarised): 51 s (196 k-points) and 78 s (392 k-points) on 16 vCPUs (AMD EPYC).", "r²SCAN single point (20 atoms, 256 k-points, spin-polarised): 2.9 min on 16 vCPUs (Intel Xeon).", "Together these used 81 vCPU-minutes."]}}